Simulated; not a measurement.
{"formula": "AgCu7F12", "space_group": "R-3", "property": "magnetocrystalline anisotropy and orbital moments", "method": {"name": "r²SCAN with spin–orbit coupling, by second variation with a local stand-in for r²SCAN's exchange–correlation kernel in the spins' response", "program": "dft", "known_error": "On 20 ferromagnetic metals in our tests, given their measured structures and orders, it had the measured easy direction for 15 and the anisotropy constant within a factor of two for 10, but another order can reverse its sign."}, "notes": ["These values belong to the calculated collinear order, which may well not be the real one, and another order would have others.", "The finest k-mesh has 1,440 points, with 133 empty bands and a smearing of 0.1 eV.", "An element's sites are numbered as they come in the structure.", "The remaining notes are on the crystal's structure and ground state.", "r²SCAN+U can choose the wrong magnetic order, or give one to a crystal that really has none.", "With a U, an order of the d orbitals can distort a crystal far more than it really does."], "caution": "The crystal's structure or ground state is in some doubt; see the notes after the results.", "values": {"anisotropy_constant_MJ_per_m3": null}, "structure": {"cell": {"a": 11.089, "c": 6.565}, "sites": [["Ag", "3a", 0, 0, 0], ["Cu", "3b", 0, 0, 0.5], ["Cu", "9d", 0.5, 0, 0.5], ["Cu", "9e", 0.5, 0, 0], ["F", "18f", 0.0265, 0.1941, 0.6499], ["F", "18f", 0.0298, 0.2357, 0.1122]], "relaxed_in": "r²SCAN+U (U = 3 eV on Cu)", "starting_structure": "a calculated one from the Alexandria database"}, "ground_state": {"method": "r²SCAN+U", "program": "dft", "energy_above_hull_meV_per_atom": 95, "magnetic_order": "ferromagnetic"}, "notes_on_the_results": {"notes": ["None of the figures below is given as a value, since it is an oxide or a halide that comes out as a metal, which is often false and then spoils the anisotropy.", "Spin–orbit coupling is added to the collinear state by second variation. In r²SCAN the spin moments within atomic spheres are Cu3 0.45, Cu2 0.59, Cu1 0.20, F1 0.06, F2 0.06 μB. This calculation leaves out the U, so its moments and gap differ from the ground state's. The net spin moment gives μ₀M = 0.20 T.", "The spins come out lying in the plane at right angles to [−0.01 0 1]. Along [−0.01 0 1] they cost 0.084 meV per magnetic atom more, so K = −0.346 MJ/m³, to within about 0.119 from the k-points and their smearing.", "Orbital moments within atomic spheres, in second variation, with the spins along [−0.01 0 1] and then along [−0.20 1 0], and positive where parallel to the atom's spin: Cu3 0.055 and 0.044; Cu2 0.065 and 0.045; Cu1 0.067 and 0.031; F1 −0.003 and −0.001 μB.", "The remaining notes are on the crystal's structure and ground state.", "The crystal's relaxation began in space group Im-3 with 20 atoms in the primitive cell, and didn't keep that symmetry.", "The lowest calculated mixture of competing phases rests on the fitted energy of Cu, with which that metal's compounds are usually off by 0.1 eV for each of its atoms, and seldom by over 0.3. Alloys and other metal-rich compounds of Cu are left out in r²SCAN+U, and one of them might lower the mixture.", "The ground state's Fermi level lies about 0.3 eV above a gap of about 0.5 eV, with 2 electrons between them for every 20 atoms.", "The crystal comes out as a metal with its U, which suits insulators: a U favours moments, and an order of charges or orbitals that would open a gap can be missed."]}, "run_times": {"this_property": ["r²SCAN single point with force-theorem magnetic anisotropy, 2 runs (20 atoms, 180 k-points, spin-polarised): 3.5 min and 11 min (1,440-point k-mesh for the non-self-consistent bands) on 16 vCPUs (AMD EPYC).", "pymatgen, Ewald sums of magnetic dipoles: 1 s on 4 vCPUs (AMD EPYC).", "Together these used 3.9 vCPU-hours."]}}